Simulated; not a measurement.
{"formula": "Ti2V3Mo4", "space_group": "P-3m1", "property": "optical response and colour of a metal", "method": {"name": "r²SCAN", "program": "dft", "known_error": "In our tests on 21 metals, its reflectance near 633 nm missed the measured one by 4 percentage points in the median, but by 19 to 28 in copper, TiN and AuAl₂, and in an earlier test by 38 in VN."}, "notes": ["The spectrum is that of independent particles, without local fields or spin–orbit coupling. The free electrons' damping isn't calculated, but taken as 0.1 eV. The transitions between bands are smeared by 0.1 eV, and their lifetimes, which would smooth peaks and dips, are left out.", "A reflectance is a flat surface's at normal incidence, and the colour is that of its mirror reflection in daylight. They and ε are means over polarisations. The film is free-standing and has that mean ε, and the sunlight is AM1.5G. The sphere is far smaller than the wavelength, and a value for a range is a mean over photon energy.", "These are the figures of the magnetic order that is given, and can change much with that order. The plasma energy and colour can be far off if the moments are false.", "The lowest plasmon is taken as the first energy at which ε₁ rises through zero with an ε₂ under 2, or under 5 if that zero is sharp. The strongest peak of energy loss can lie far higher. Over 8 eV ε₁ often grazes zero, so the plasmon can be many eV wide, and another zero could have counted. Its energy hasn't been tested against measurement."], "caution": "The crystal's structure or ground state is in some doubt; see the notes after the results.", "values": {"unscreened_plasma_energy_of_free_electrons_eV": 4.64, "polarisation_of_plasmon_and_onset": "none, as they are those of the mean ε", "lowest_plasmon_eV": 11.04, "interband_onset_eV": null, "reflectance_percent": {"450 nm": 58, "550 nm": 60, "633 nm": 60, "650 nm": 60}, "permittivity_at_633_nm": {"ε1": -1.2, "ε2": 29}, "interband_ε2": {"0.5 eV": 121, "0.75 eV": 73, "1 eV": 48, "1.25 eV": 32, "1.5 eV": 29, "2 eV": 29, "3 eV": 19, "5 eV": 14}, "plasmonic_quality_−ε1/ε2_at_633_nm": 0.04, "colour_CIELAB": {"L*": 82, "a*": -1, "b*": 2, "C*": 2}, "sunlight_absorbed_by_an_opaque_piece_percent": 33, "daylight_through_a_10_nm_film_percent": 15, "width_of_hyperbolic_range_eV": 0.0, "absorption_of_a_small_sphere_in_water_um2_per_um3": {"400 to 700 nm": 11, "700 to 1350 nm": 4.0}, "mean_interband_ε2_from_800_to_2500_nm": 55}, "structure": {"cell": {"a": 4.418, "c": 7.918}, "sites": [["Ti", "2d", "1/3", "2/3", 0.2224], ["V", "1a", 0, 0, 0], ["V", "2d", "1/3", "2/3", 0.5696], ["Mo", "2c", 0, 0, 0.3397], ["Mo", "2d", "1/3", "2/3", 0.888]], "relaxed_in": "r²SCAN", "starting_structure": "a calculated one from the Alexandria database"}, "ground_state": {"method": "r²SCAN", "program": "dft", "energy_above_hull_meV_per_atom": 44, "magnetic_order": "antiferromagnetic", "kind_of_order_is_decided_in_this_method": false}, "notes_on_the_results": {"notes": ["The free electrons' plasma energy is 4.64 eV (4.6 across c and 4.7 along c). The mean ε₁ first rises through zero at 3.15 eV, but with an ε₂ of 19 that is too damped to count as a plasmon. The lowest zero that is sharp, or has little loss, is the plasmon at 11.04 eV.", "Up to 8 eV, the mean ε₂ of the transitions between bands has local peaks of 26 at 3.9 eV and 4.8 at 7.7 eV. It is already over 1 at 0.3 eV, the lowest energy that is looked at, so no onset is given. A clear window, in which it stays under 1 just above the plasmon, is looked for only where the plasmon lies under 5 eV.", "At 633 nm, by axis, ε is 0.47 + 27i across c and −4.5 + 34i along c. Depending on the polarisation, it reflects 58% across c and 64% along c, a contrast of 6 points.", "The absorption of a small sphere of it in water has no strong, clear peak between 0.5 and 5 eV, but rises to 28 μm² per μm³ by 5 eV. The sphere's plasmon needs ε₁ near −3.5 and a small ε₂.", "From 1.88 eV to 2.04 eV, ε₁ is negative for one polarisation and positive for another. But to count as hyperbolic it has to be larger in size than ε₂ in both, and no such range is 0.05 eV wide. Within that stretch it comes nearest at 1.96 eV, where ε is 0.47 + 27i across c and −4.5 + 34i along c.", "The remaining notes are on the crystal's structure and ground state.", "The magnetic order is undecided, since the lowest states are too close to rank with confidence. DFT often gives a metal weak moments that the real one lacks, so this one's may not be real."]}, "run_times": {"this_property": ["r²SCAN single point with independent-particle optics (9 atoms, 847 k-points, 149 bands, k·p interpolation between the k-points, spin-polarised): 1.8 min on 16 vCPUs (AMD EPYC)."]}}